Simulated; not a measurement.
{"formula": "AgBiOF2", "space_group": "Cmcm", "property": "electronic permittivity and Born charges", "method": {"name": "HSE06 perturbation theory, with the ions held, on the structure from r²SCAN", "program": "dft", "known_error": "In our tests of HSE06 on 19 crystals without moments, the electronic permittivity was typically 2% from the measured one, and at worst 35% too low."}, "notes": ["The indices and the reflectance, at normal incidence, hold well below the gap and above the vibrations, and the polarisability is by Clausius and Mossotti's relation. A single permittivity is a mean over directions, and the single index and the reflectance follow from the mean electronic permittivity. The principal indices are listed lowest first, and the birefringence is their spread.", "Tensors have x along a and y in the plane of a and b, and a Born tensor is that of the atom at its site's listed position, with a row for each direction of the field.", "The structure's stability wasn't tested in HSE06.", "The values leave out spin–orbit coupling.", "The remaining notes are on the crystal's structure and ground state.", "r²SCAN puts Cu's and Ag's filled d levels too high, so such a compound's gap is typically 1 to 2 eV too narrow, and can close.", "With spin–orbit coupling a gap in r²SCAN is usually too narrow, so it needn't be nearer the real one than the gap without."], "caution": "Some of these results are doubtful; see the notes after them.", "values": {"electronic_permittivity": 3.87, "refractive_index": 1.97, "principal_refractive_indices": [1.906, 1.918, 2.074], "birefringence": 0.167, "reflectance_below_the_gap": 0.106, "electronic_polarisability_Å3_per_formula_unit": 9.01, "electronic_permittivity_tensor": [[4.3, 0, 0], [0, 3.68, 0], [0, 0, 3.63]], "born_charges_e": [{"site": "Ag", "mean": 1.2, "tensor": [[0.92, 0, 0], [0, 1.48, -0.59], [0, -0.42, 1.19]]}, {"site": "Bi", "mean": 4.31, "tensor": [[5.44, 0, 0], [0, 2.89, 0], [0, 0, 4.59]]}, {"site": "O", "mean": -2.15, "tensor": [[-3.2, 0, 0], [0, -1.87, 0], [0, 0, -1.37]]}, {"site": "F", "mean": -1.68, "tensor": [[-1.58, 0, 0], [0, -1.25, 0.3], [0, 0.18, -2.21]]}]}, "structure": {"cell": {"a": 3.524, "b": 12.057, "c": 7.267}, "sites": [["Ag", "4a", 0, 0, 0], ["Bi", "4c", 0, 0.2792, 0.25], ["O", "4c", 0, 0.8924, 0.25], ["F", "8f", 0, 0.3336, 0.5532]], "relaxed_in": "r²SCAN", "starting_structure": "a calculated one from the Open Quantum Materials Database"}, "ground_state": {"method": "r²SCAN", "program": "dft", "energy_above_hull_meV_per_atom": 28, "magnetic_order": "none"}, "notes_on_the_results": {"notes": ["Where the gap without exact exchange is narrow or closed, as it is here, HSE06's electronic permittivity can be far off. In our test on PbS, as HSE06 relaxed it, it was 24% too low."]}, "run_times": {"this_property": ["HSE06 single point (10 atoms, 45 k-points): 16 s on 16 vCPUs (Intel Xeon).", "HSE06 DFPT permittivity and Born charges with their ground state (10 atoms, 45 k-points, further k-points of its own for the field's response): 81 s on 16 vCPUs (Intel Xeon).", "Together these used 26 vCPU-minutes."]}}